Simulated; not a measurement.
{"material": "amorphous Ge₄₁Te₅₉", "family": "selector and phase-change alloys", "design": {"base": "Te", "second": "Ge", "second_percent": 41, "third": null, "third_percent": 0, "fourth": null, "fourth_percent": 0}, "nominal_atomic_percent": {"Ge": 41.0, "Te": 59.0}, "method": "A learned potential (a NEP) cooled 6 melts of about 100 atoms (starting temperature 1200 K) at 0.7 to 6.3 K/ps, under 0.3 GPa, and another, PET-MAD, annealed them. r²SCAN+rVV10 then relaxed each glass's atoms and volume at 0 K. The melts were cooled under a load, which was chosen to bring six trial glasses near their measured densities. So fast a quench leaves more disorder than a real glass has, and the composition may really crystallise or unmix. VASP then calculated the cells in r²SCAN+rVV10 at one k-point, without spin. A learned potential proposes how the ions follow a strain or a field, and directions in which it slides are pinned. That can leave one cell's modulus a fifth too high. The moduli are Voigt's averages, an upper bound. Neighbours are counted within 0.4 Å of the sum of their covalent radii but not across four-membered rings, and their means are over the atoms. The mean bond length averages each kind of bond's median. The formation energy is from the elements' crystals and molecules, with no correction. The electrons' responses are plain r²SCAN's. The spectrum is of independent electrons on a finer mesh, with the empty bands raised by HSE06's shift. Tauc's line is fitted where α is 100,000 to 400,000 per cm. The index is at 1550 nm, from that spectrum alone. The index leaves out the defects' absorption, below the Tauc gap or under 0.25 eV in r²SCAN. A nearly gapless cell's index can be a fifth from the others'.", "check_against_measurements": {"summary": "Against measurements on chalcogenide films and glasses, this method's mean error, and its root-mean-square error in a change, were: density 3% low and 4% (32 cases, and 1 with no value); Young's modulus 14% low and 20% (32 cases); index 7% high and 11% (18 cases); dielectric constant κ 4% high and 24% (8 cases, and 2 with no value); Tauc gap 22% low and 29% (27 cases). Over amorphous materials of all sorts, they were 1% high and 2% for 50 bond lengths, and 1% high and 13% for 53 coordination numbers. Between like materials the Tauc gap did no better than predicting no change. There were too few cases to judge dielectric constant κ. No formation energy or thermal conductivity was compared.", "properties": {"density": {"bar": "met", "least_change_taken_as_resolved": "10%"}, "Young's modulus": {"bar": "missed, with an error in a change of 20%, against a bar of 13% and 44% for predicting no change", "least_change_taken_as_resolved": "22%"}, "refractive index": {"bar": "missed, with an error in a change of 11%, against a bar of 3.5% and 22% for predicting no change", "least_change_taken_as_resolved": "13%"}, "mean bond length": {"bar": "missed, with an error in a change of 2.7% among films, against a bar of 2% and 22% for predicting no change", "least_change_taken_as_resolved": "4%"}, "mean coordination number": {"bar": "missed, with an error in a change of 13% (15% among films), against a bar of 10% and 69% for predicting no change", "least_change_taken_as_resolved": "17%"}}, "failed": {"Tauc gap, between like materials": "an error in a change of 29%, against a bar of 9% and 24% for predicting no change"}}, "remarks": ["Tauc's line is fitted to the cells' mean r²SCAN spectrum of independent electrons, raised by that much, where α is 100,000 to 400,000 cm⁻¹."], "caution": "Some of these results are doubtful; see the notes after them.", "density_g_per_cm3": {"mean": 5.516, "standard_error": 0.056, "cells": 5}, "youngs_modulus_gpa": {"mean": 26.979, "standard_error": 0.973, "cells": 5}, "refractive_index": {"mean": 4.578, "standard_error": 0.143, "cells": 3}, "tauc_gap_ev": {"mean": 0.403, "standard_error": 0.031, "cells": 3}, "mean_coordination": {"mean": 2.84, "standard_error": 0.032, "cells": 5}, "mean_bond_length_angstrom": {"mean": 2.704, "standard_error": 0.02, "cells": 5}, "formation_energy_ev_per_atom": {"mean": 0.055, "standard_error": 0.003, "cells": 5}, "neighbours": {"Ge": {"Ge": {"number": 0.41, "median_distance_angstrom": 2.54}, "Te": {"number": 3.063, "median_distance_angstrom": 2.707}}, "Te": {"Ge": {"number": 2.129, "median_distance_angstrom": 2.707}, "Te": {"number": 0.271, "median_distance_angstrom": 2.829}}}, "spectrum": {"note": "Near and below the gap it includes the defect states that so fast a quench leaves.", "photon_energy_ev": [0.4, 0.9, 1.4, 1.9, 2.4, 2.9, 3.4], "epsilon_2": [2.116, 7.913, 12.32, 13.366, 14.281, 15.128, 15.341]}, "notes_on_the_results": {"remarks": ["4 of the 6 melts showed Bragg peaks at first, and ended amorphous only when cooled again, faster.", "1 of the 6 melts ended with crystallites or stacked layers, and is left out.", "Cell 2 gave no response to a field. Its ε∞ was very uneven or far too large, as a level in the gap can make it, and is left out.", "Cell 3 gave no response to a field. Its gap in r²SCAN is under 0.25 eV, which is too narrow for a finite field.", "HSE06's highest filled and lowest empty levels at Γ, which may be a defect's, lie 0.64, 0.56, 0.63 eV apart in the cells. It puts the six levels on each side of the gap 0.29 eV further apart, on average, than r²SCAN does.", "The cells' own indices are 4.851, 4.411, 4.470, and those cells' mean density is 5.445 g/cm³.", "These cells' mean spectrum absorbs at the index's wavelength (α is about 60,000 cm⁻¹), so that figure is the real part."]}, "run_times": ["melt and quench on a learned NEP in LAMMPS, and an anneal on PET-MAD-S 1.6, 6 runs (100 atoms): 1,029 to 1,489 s each on 4 vCPUs (AMD EPYC).", "r²SCAN+rVV10 relaxation in VASP, 5 runs (100 atoms): 427 to 947 s each on 16 vCPUs (AMD EPYC).", "r²SCAN response to a field in VASP, 2 runs (100 atoms): 2,420 to 4,039 s each on 16 vCPUs (AMD EPYC, Intel Xeon).", "r²SCAN+rVV10 force constants in VASP, 2 runs (100 atoms): 514 to 825 s each on 16 vCPUs (AMD EPYC).", "r²SCAN+rVV10 elastic constants in VASP, 5 runs (100 atoms): 837 to 1,385 s each on 16 vCPUs (AMD EPYC, Intel Xeon).", "HSE06 levels in VASP, 3 runs (100 atoms): 156 to 191 s each on 16 vCPUs (AMD EPYC, Intel Xeon).", "r²SCAN optical spectrum in VASP, 3 runs (100 atoms): 464 to 550 s each on 16 vCPUs (AMD EPYC, Intel Xeon).", "r²SCAN response to a field in VASP, with no result: 56 s on 16 vCPUs (Intel Xeon)."]}